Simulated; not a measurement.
{"material": "BiClTe on GeBi₂Te₄", "family": "stacked monolayers of unlike semiconductors", "design": {"first": "GeBi2Te4", "second": "BiClTe"}, "what": "The band offsets of one monolayer on another. The barrier for an electron is the second sheet's conduction edge less the first's, and for a hole the first's valence edge less the second's. Where a sheet's two faces are of different elements, the one named last faces the other sheet. A polar sheet's free structure may be given either way up. No sheet's stability was tested. Structures are Cartesian, in Å.", "method": "The programs are VASP 6.6.1 (our patched build r9) and our DFT code, both without spin polarisation. Each free sheet is relaxed in r²SCAN+rVV10 in VASP, within its structure type, after a rough relaxation in PBEsol. Its band edges against the vacuum are from HSE06 in VASP, plus a shift by spin–orbit coupling. Its r²SCAN edges, which are given for comparison, are also VASP's, without the coupling. For GeBi₂Te₄, the spin–orbit shift is the difference between HSE06's bands with and without the coupling, in our DFT code. That sheet's bands are then interpolated onto a finer k-mesh, with the help of r²SCAN's bands with the coupling, also from our DFT code. For BiClTe, the spin–orbit shift is the difference between HSE06's bands with and without the coupling, in our DFT code. That sheet's bands are then interpolated onto a finer k-mesh, with the help of r²SCAN's bands with the coupling, also from our DFT code. The rise in the vacuum level across BiClTe is from HSE06 in VASP, plus what the coupling adds to it in our DFT code's HSE06. A slightly strained common cell gives the spacing, the binding and the dipole that joining makes, which is added to the offsets. The stack is relaxed in r²SCAN+rVV10 in VASP, with no dipole correction. Its binding and dipole are from single points in r²SCAN+rVV10 in our DFT code, with a dipole correction and without spin–orbit coupling. The common cell stands for a twisted or incommensurate stack, on which the spacing and binding depend. The sheets' mixing of states and screening of each other are left out, as are excitons, and an alloy is one ordered cell. The check against measurements used only VASP, with spin–orbit shifts from r²SCAN, so the steps in our DFT code are untested against measurement.", "check_against_measurements": {"summary": "No barrier for electrons was scored against a measurement in this family. Five between dichalcogenides of Mo, W or Pt were missed by 0.07 eV on average (Baranowski 2017, Li 2021, Catanzaro 2023, Zhao 2024, Zhang 2025). The one that was found for another sheet, from MoS₂ into BN, is converted from two measurements for holes that disagree (Xing 2020, Huberich 2026), and the calculation is 1.3 eV under their mean. The barrier for holes failed its check, mostly through doubtful measurements that it missed by up to 2.8 eV, as from WSe₂ into SnS₂ (Zribi 2019). It was 0.4 to 0.5 eV too small into BN from three dichalcogenides (Ulstrup 2019, Sushko 2020, Magorrian 2022), and 0.4 too large from MoSe₂ into PbI₂ (Xiao 2020). From WS₂ into GaS it is 0.97 eV, against 0.58 for stoichiometric GaS and 0.92 for a sulphur-poor film (Lu 2021). The least change below is a guess from those misses. No binding energy was checked.", "properties": {"barrier for electrons": {"bar": "unchecked", "least_change_taken_as_resolved": "0.6 eV"}}, "failed": {"barrier for holes": "an error in a change of 1.12 eV, against a bar of 0.35 and 1.07 for predicting no change, mostly through three doubtful measurements among nine"}}, "caution": "Some of these results are doubtful; see the notes after them.", "first": {"name": "GeBi2Te4", "formula": "GeBi2Te4", "structure_type": "seven planes, like GeBi₂Te₄", "edges_against_the_facing_vacuum_eV": {"r2SCAN": {"valence": -5.325, "conduction": -4.1}, "HSE06": {"valence": -5.469, "conduction": -4.064}, "HSE06_with_spin_orbit_shift": {"valence": -5.32, "conduction": -4.788}}, "edges_in_this_cell's_zone": ["0.39 Å⁻¹ from Γ", "Γ"], "gap_eV": 0.532, "least_direct_gap_eV": 0.641, "vacuum_rise_from_far_to_facing_side_eV": -0.0, "before_relaxing": {"symbols": ["Ge", "Te", "Te", "Bi", "Bi", "Te", "Te"], "cell": [[4.359044, 0.0, 0.0], [-2.179522, 3.775043, 0.0], [0.0, 0.0, 25.003277]], "positions": [[0.0, -0.0, 12.501639], [0.0, 2.516695, 10.839221], [2.179522, 1.258348, 14.164056], [2.179522, 1.258348, 8.738239], [0.0, 2.516695, 16.265038], [0.0, -0.0, 7.0], [0.0, -0.0, 18.003277]]}, "relaxed": {"symbols": ["Ge", "Te", "Te", "Bi", "Bi", "Te", "Te"], "cell": [[4.322099, 0.0, 0.0], [-2.161049, 3.743047, 0.0], [0.0, 0.0, 25.002492]], "positions": [[0.0, 0.0, 12.501247], [0.0, 2.495365, 10.846058], [2.161049, 1.247682, 14.156435], [2.161049, 1.247682, 8.742916], [-0.0, 2.495365, 16.259577], [0.0, 0.0, 7.000001], [0.0, 0.0, 18.002493]]}}, "second": {"name": "BiClTe", "formula": "BiTeCl", "structure_type": "octahedra, like CdI₂", "edges_against_the_facing_vacuum_eV": {"r2SCAN": {"valence": -6.131, "conduction": -3.958}, "HSE06": {"valence": -6.347, "conduction": -3.876}, "HSE06_with_spin_orbit_shift": {"valence": -5.883, "conduction": -4.546}}, "edges_in_this_cell's_zone": ["Γ", "Γ"], "gap_eV": 1.337, "least_direct_gap_eV": 1.337, "vacuum_rise_from_far_to_facing_side_eV": -1.3, "before_relaxing": {"symbols": ["Cl", "Bi", "Te"], "cell": [[3.7752, 0.0, 0.0], [-1.8876, 3.269419, 0.0], [0.0, 0.0, 17.550974]], "positions": [[0.0, 2.179613, 7.0], [0.0, 0.0, 8.489593], [1.8876, 1.089806, 10.550974]]}, "relaxed": {"symbols": ["Cl", "Bi", "Te"], "cell": [[4.247868, 0.0, 0.0], [-2.123934, 3.678762, 0.0], [0.0, 0.0, 17.38931]], "positions": [[-0.0, 2.452508, 7.0], [-0.0, 0.0, 8.623537], [2.123934, 1.226254, 10.38931]]}}, "alignment": "type I, with both carriers lowest in GeBi₂Te₄", "barriers_from_first_into_second_eV": {"electron": 0.233, "hole": 0.572}, "stack": {"principal_strains": [[-0.0086, -0.0086], [0.0088, 0.0088]], "spacing_A": 3.664, "rigid_binding_meV_per_A2": 12.55, "rise_of_second_sheet_by_the_dipole_eV": -0.009, "before_relaxing": {"symbols": ["Ge", "Te", "Te", "Bi", "Bi", "Te", "Te", "Ge", "Te", "Te", "Bi", "Bi", "Te", "Te", "Ge", "Te", "Te", "Bi", "Bi", "Te", "Te", "Ge", "Te", "Te", "Bi", "Bi", "Te", "Te", "Ge", "Te", "Te", "Bi", "Bi", "Te", "Te", "Ge", "Te", "Te", "Bi", "Bi", "Te", "Te", "Ge", "Te", "Te", "Bi", "Bi", "Te", "Te", "Cl", "Bi", "Te", "Cl", "Bi", "Te", "Cl", "Bi", "Te", "Cl", "Bi", "Te", "Cl", "Bi", "Te", "Cl", "Bi", "Te", "Cl", "Bi", "Te"], "cell": [[11.337425, 0.0, 0.0], [-5.668714, 9.818499, 0.0], [0.0, 0.0, 31.973802]], "positions": [[7.288345, 1.402643, 12.501246], [4.858896, 0.935095, 10.846057], [5.668713, 3.272832, 14.156434], [5.668713, 3.272832, 8.742915], [4.858896, 0.935095, 16.259576], [7.288345, 1.402643, 7.0], [7.288345, 1.402643, 18.002492], [6.478528, 5.610571, 12.501246], [4.04908, 5.143023, 10.846057], [4.858896, 7.480761, 14.156434], [4.858896, 7.480761, 8.742915], [4.04908, 5.143023, 16.259576], [6.478528, 5.610571, 7.0], [6.478528, 5.610571, 18.002492], [3.239264, 2.805285, 12.501246], [0.809816, 2.337738, 10.846057], [1.619632, 4.675475, 14.156434], [1.619632, 4.675475, 8.742915], [0.809816, 2.337738, 16.259576], [3.239264, 2.805285, 7.0], [3.239264, 2.805285, 18.002492], [0.0, 0.0, 12.501246], [3.239263, 9.350951, 10.846057], [9.717793, 1.87019, 14.156434], [9.717793, 1.87019, 8.742915], [3.239263, 9.350951, 16.259576], [0.0, 0.0, 7.0], [0.0, 0.0, 18.002492], [2.429447, 7.013214, 12.501246], [-1e-06, 6.545666, 10.846057], [0.809815, 8.883403, 14.156434], [0.809815, 8.883403, 8.742915], [-1e-06, 6.545666, 16.259576], [2.429447, 7.013214, 7.0], [2.429447, 7.013214, 18.002492], [-0.809817, 4.207928, 12.501246], [8.09816, 3.74038, 10.846057], [-2.429449, 6.078118, 14.156434], [-2.429449, 6.078118, 8.742915], [8.09816, 3.74038, 16.259576], [-0.809817, 4.207928, 7.0], [-0.809817, 4.207928, 18.002492], [-1.619633, 8.415856, 12.501246], [-4.049082, 7.948309, 10.846057], [2.429449, 0.467547, 14.156434], [2.429449, 0.467547, 8.742915], [-4.049082, 7.948309, 16.259576], [-1.619633, 8.415856, 7.0], [-1.619633, 8.415856, 18.002492], [2.739448, 6.248119, 24.973802], [1.929631, 8.585856, 23.350265], [0.309999, 6.715666, 21.584492], [5.978712, 3.442833, 24.973802], [5.168896, 5.780571, 23.350265], [3.549264, 3.910381, 21.584492], [9.217977, 0.637548, 24.973802], [8.408161, 2.975285, 23.350265], [6.788529, 1.105095, 21.584492], [-1.309633, 4.845476, 24.973802], [-2.119449, 7.183214, 23.350265], [7.598344, 5.313023, 21.584492], [1.929632, 2.04019, 24.973802], [1.119816, 4.377928, 23.350265], [-0.499816, 2.507738, 21.584492], [-0.499817, 9.053404, 24.973802], [4.35908, 1.572643, 23.350265], [-2.929266, 9.520952, 21.584492], [6.788528, 7.650761, 24.973802], [0.31, 0.17, 23.350265], [4.35908, 8.118309, 21.584492]]}, "relaxed": {"symbols": ["Ge", "Te", "Te", "Bi", "Bi", "Te", "Te", "Ge", "Te", "Te", "Bi", "Bi", "Te", "Te", "Ge", "Te", "Te", "Bi", "Bi", "Te", "Te", "Ge", "Te", "Te", "Bi", "Bi", "Te", "Te", "Ge", "Te", "Te", "Bi", "Bi", "Te", "Te", "Ge", "Te", "Te", "Bi", "Bi", "Te", "Te", "Ge", "Te", "Te", "Bi", "Bi", "Te", "Te", "Cl", "Bi", "Te", "Cl", "Bi", "Te", "Cl", "Bi", "Te", "Cl", "Bi", "Te", "Cl", "Bi", "Te", "Cl", "Bi", "Te", "Cl", "Bi", "Te"], "cell": [[11.337425, 0.0, 0.0], [-5.668714, 9.818499, 0.0], [0.0, 0.0, 32.069916]], "positions": [[7.28704, 1.401241, 12.523866], [4.859853, 0.934889, 10.870606], [5.668268, 3.272133, 14.182618], [5.669096, 3.272476, 8.756015], [4.854446, 0.930813, 16.278864], [7.288519, 1.402875, 7.0], [7.300544, 1.411183, 18.022134], [6.480164, 5.609989, 12.522663], [4.048908, 5.141466, 10.871253], [4.861263, 7.478253, 14.182279], [4.858865, 7.480276, 8.755134], [4.046198, 5.14702, 16.286278], [6.478147, 5.61051, 7.000303], [6.459598, 5.612828, 18.040858], [3.238114, 2.80949, 12.523329], [0.808701, 2.336372, 10.872305], [1.617175, 4.673819, 14.173083], [1.62092, 4.675312, 8.754615], [0.807159, 2.335358, 16.291603], [3.238966, 2.804993, 7.000225], [3.235526, 2.788888, 18.040522], [-0.000456, 0.000237, 12.519249], [3.241177, 9.350961, 10.872096], [9.715042, 1.870114, 14.180903], [9.716546, 1.870282, 8.756052], [3.24428, 9.346708, 16.286922], [-0.0002, -3e-06, 7.002071], [0.003077, 0.00449, 18.062953], [2.425931, 7.011342, 12.523249], [7.7e-05, 6.546258, 10.870938], [0.812877, 8.883158, 14.176939], [0.808903, 8.885105, 8.7555], [0.000296, 6.54568, 16.296739], [2.429382, 7.013017, 7.001085], [2.428456, 7.01105, 18.062229], [-0.807163, 4.210219, 12.523692], [8.09656, 3.741605, 10.87047], [-2.428773, 6.082258, 14.177092], [-2.43048, 6.076487, 8.755034], [8.102766, 3.743899, 16.279091], [-0.809794, 4.208251, 7.000988], [-0.811348, 4.220004, 18.058295], [-1.618016, 8.413211, 12.522335], [-4.049578, 7.949427, 10.872826], [2.428492, 0.468742, 14.183258], [2.430459, 0.468344, 8.755483], [-4.049745, 7.95166, 16.29103], [-1.619417, 8.415723, 7.001071], [-1.609995, 8.407209, 18.057017], [2.739944, 6.243837, 25.066476], [1.931181, 8.580757, 23.467032], [0.30528, 6.715185, 21.69971], [5.982204, 3.44345, 25.06648], [5.168911, 5.786766, 23.469445], [3.555909, 3.924174, 21.720986], [9.213971, 0.63534, 25.069679], [8.413753, 2.975257, 23.475406], [6.777561, 1.099868, 21.738089], [-1.308674, 4.845214, 25.068468], [-2.11877, 7.184707, 23.463919], [7.610914, 5.308461, 21.720394], [1.926154, 2.044653, 25.068019], [1.117898, 4.379089, 23.461427], [-0.497561, 2.497847, 21.705844], [-0.499024, 9.054431, 25.068298], [4.353595, 1.5704, 23.476368], [-2.936659, 9.526584, 21.705789], [6.793638, 7.651439, 25.069916], [0.309887, 0.16898, 23.463663], [4.360542, 8.1184, 21.70139]]}}, "notes_on_the_results": {"warnings": ["One barrier is too near zero for this method to settle the type of alignment."]}, "run_times": ["HSE06 bands of a free sheet in our DFT code, on 12×12 k-points, 2 runs (3 to 7 atoms): 20 to 44 s each on 16 vCPUs (Intel Xeon).", "HSE06 bands of a free sheet with spin–orbit coupling in our DFT code, on 12×12 k-points, 2 runs (3 to 7 atoms): 348 to 2,138 s each on 16 vCPUs (Intel Xeon).", "r²SCAN bands of a free sheet with spin–orbit coupling in our DFT code, on 24×24 k-points, 2 runs (3 to 7 atoms): 29 to 67 s each on 16 vCPUs (AMD EPYC, Intel Xeon).", "single point in r²SCAN+rVV10, in our DFT code, 2 runs (49 to 70 atoms): 35 to 48 s each on 16 vCPUs (AMD EPYC, Intel Xeon).", "single point in r²SCAN+rVV10, in our DFT code (21 atoms): 18 s on 8 vCPUs (AMD EPYC)."]}